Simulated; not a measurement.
{"formula": "ZrP2", "space_group": "Pnma", "property": "Seebeck coefficient against doping and temperature", "of": {"carriers": "electrons"}, "method": {"name": "Boltzmann equation at a constant relaxation time, on r²SCAN's bands with spin–orbit coupling", "program": "The DFT code and BoltzTraP2 26.3.1", "known_error": "In our tests on six undoped semimetals at 300 K, it had the wrong sign in four, and missed the measured coefficients by 9 to 177 μV/K. In later tests with the DFT code on ScAs and WSi₂, whose bands overlap by over 1 eV, it had the right signs, and missed their small coefficients by up to 7 μV/K. Our only test on a doped crystal whose bands overlap by over 0.1 eV in r²SCAN was Cu₃SbSe₄, which is really a semiconductor, and there it missed measured coefficients by up to 340 μV/K. Our checks add no k-points between the lines that a note describes, so a value can occasionally be off by several times what they show, above all where many bands cross near an edge, as in a supercell."}, "notes": ["Each mass is that of one parabolic band with as many electrons and the same conductivity or Seebeck coefficient. Those are of the electrons alone, and count the undoped crystal's own among them.", "The values without an axis are for grains of all orientations side by side.", "While one sign of carrier conducts, the coefficient depends on how the relaxation time changes with energy, and not on its length. The second set of values has scattering in proportion to the density of states, which in doped crystals missed measurements by more, nearly always falling short, and sometimes had the wrong sign. Among undoped semimetals it had the measured sign in CoSi, NbP, NbAs, TaAs and ScAs, but on r²SCAN's bands not in Fe₂VAl.", "Doping only moves the Fermi level in the static crystal's bands, which is crude at 10²¹ per cm³. Phonon drag and polarons are left out, and whether the crystal can be so doped or so heated isn't calculated."], "caution": "Some of these results are doubtful; see the notes after them.", "structure": {"cell": {"a": 6.516, "b": 3.526, "c": 8.794}, "sites": [["Zr", "4c", 0.2186, 0.25, 0.1623], ["P", "4c", 0.097, 0.25, 0.8545], ["P", "4c", 0.108, 0.25, 0.4606]], "relaxed_in": "r²SCAN", "starting_structure": "a measured one from the Crystallography Open Database"}, "values": {"net_doping_per_cm3": [1e+18, 1e+19, 1e+20, 1e+21], "seebeck_coefficient_microvolt_per_K": {"300 K": [-2, -2, -2, -8], "600 K": [-8, -8, -9, -18], "900 K": [-14, -14, -15, -28]}, "seebeck_coefficient_with_scattering_by_density_of_states_microvolt_per_K": {"300 K": [10, 10, 13, 9], "600 K": [10, 10, 12, 14], "900 K": [12, 12, 13, 12]}, "seebeck_coefficient_by_axis_microvolt_per_K": {"a": {"300 K": [-17, -17, -16, -11], "600 K": [-33, -33, -32, -24], "900 K": [-45, -45, -44, -37]}, "b": {"300 K": [19, 19, 19, 0], "600 K": [24, 23, 23, -5], "900 K": [21, 21, 19, -11]}, "c": {"300 K": [null, null, null, null], "600 K": [-20, -20, -21, null], "900 K": [-24, -24, -26, -37]}}, "conductivity_over_relaxation_time_1e18_per_ohm_m_s": {"300 K": [100, 100, 100, 110], "600 K": [100, 100, 100, 110], "900 K": [110, 110, 110, 120]}, "conductivity_over_relaxation_time_by_axis_1e18_per_ohm_m_s": {"a": {"300 K": [140, 140, 140, 170], "600 K": [130, 130, 140, 170], "900 K": [130, 130, 140, 170]}, "b": {"300 K": [120, 120, 120, 97], "600 K": [130, 130, 120, 110], "900 K": [130, 130, 130, 120]}, "c": {"300 K": [null, null, null, 60], "600 K": [51, 51, 52, 61], "900 K": [53, 53, 54, 62]}}, "undoped_seebeck_coefficient_microvolt_per_K": {"300 K": -2, "600 K": -8, "900 K": -14}, "undoped_seebeck_coefficient_with_scattering_by_density_of_states_microvolt_per_K": {"300 K": 10, "600 K": 10, "900 K": 12}, "undoped_seebeck_coefficient_by_axis_microvolt_per_K": {"a": {"300 K": -17, "600 K": -33, "900 K": -45}, "b": {"300 K": 19, "600 K": 24, "900 K": 21}, "c": {"300 K": null, "600 K": -20, "900 K": -24}}, "undoped_conductivity_over_relaxation_time_1e18_per_ohm_m_s": {"300 K": 100, "600 K": 100, "900 K": 110}, "undoped_conductivity_over_relaxation_time_by_axis_1e18_per_ohm_m_s": {"a": {"300 K": 140, "600 K": 130, "900 K": 130}, "b": {"300 K": 120, "600 K": 130, "900 K": 130}, "c": {"300 K": null, "600 K": 51, "900 K": 53}}, "undoped_carriers_of_each_sign_per_cm3": {"300 K": 5.3e+20, "600 K": 5.9e+20, "900 K": 6.8e+20}, "fermi_level_above_the_conduction_band_bottom_eV": {"300 K": [0.26, 0.26, 0.27, 0.38], "600 K": [0.25, 0.26, 0.27, 0.37], "900 K": [0.25, 0.25, 0.26, 0.36]}, "conductivity_mass_in_electron_masses": {"300 K": [0.34, 0.34, 0.35, 0.46], "600 K": [0.37, 0.37, 0.38, 0.46], "900 K": [0.41, 0.41, 0.42, 0.48]}, "seebeck_mass_in_electron_masses": {"300 K": [0.8, 0.8, 0.83, 1.3], "600 K": [0.94, 0.94, 0.97, 1.3], "900 K": [1.1, 1.1, 1.1, 1.3]}, "highest_power_factor_over_relaxation_time_1e10_W_per_m_K2_s": {"300 K": 0.66, "600 K": 3.8, "900 K": 9.2}, "doping_at_that_power_factor_per_cm3": {"300 K": 1e+21, "600 K": 1e+21, "900 K": 1e+21}, "seebeck_coefficient_at_that_power_factor_microvolt_per_K": {"300 K": -8, "600 K": -18, "900 K": -28}, "overlap_of_these_bands_eV": 0.55}, "ground_state": {"method": "r²SCAN", "program": "dft", "energy_above_hull_meV_per_atom": 0, "magnetic_order": "none"}, "notes_on_the_results": {"notes": ["The undoped crystal's own electrons and holes change the coefficient by 10 μV/K or more up to 10²¹ per cm³ at 300 K, up to 10²¹ at 600 K and up to 10²¹ at 900 K, and the second set's often at heavier doping and lower temperature too. Those values hang on the overlap, and on giving electrons and holes the same relaxation time. r²SCAN can close a real gap. HSE06 gives these bands no gap.", "The bands have an overlap of 0.55 eV, against an overlap of 0.53 eV without spin–orbit coupling. A narrow gap or an overlap can change much with the method, and these results with it.", "Within 0.3 eV of their bottom, the conduction bands have minima at a point near k = (0, 0.2, 0.04) (2 valleys), at Γ (one valley, 0.17 eV higher) and at a point near k = (0.5, 0, 0.31) (2 valleys, shared by 2 bands, 0.29 eV higher). Here k is in the reciprocal axes of the conventional cell. Valleys with a barrier of under 15 meV between them count as one. Where two bands cross, the interpolation can make the crossing look like a valley.", "The sums count the calculated bands' states within 1.2 eV of the band edges, with BoltzTraP2's limit on the Fermi function's argument (fd._FD_XMAX) set to 60. For the second set, our script finds the mean squared velocity at each energy in bins of 0.005 meV, on up to eight randomly shifted k-meshes.", "BoltzTraP2 interpolated the bands from 1,692 k-points that symmetry leaves distinct, and misses further points near the edges by about 3 meV. The crystal's lattice planes lie up to 8.8 Å apart, so each k-point near a band edge was put on a line of 12 across the zone, at right angles to those planes. As a check, the sums were repeated with lines of half as many, and with a Fourier series that is smoother from one line to the next, and on a coarser mesh of the interpolated bands, each time with other random shifts. That changes the given tables of Seebeck coefficients and conductivities by 5% or less, with a coefficient's size taken as at least 86 μV/K and at most 500. Any that it changes by over 5%, or doesn't give, is null, as is an axis's coefficient wherever its conductivity is. So is any mass or power factor that rests on one, or itself changes by over 10%, or whose best doping isn't settled.", "If the real crystal has a gap, even HSE06 may leave it too narrow or closed, since the structure was relaxed without one, which can move the bonds that set it.", "The undoped values hang on the overlap, and the coefficient above all on the assumption that electrons and holes have the same relaxation time. At 300, 600 and 900 K the two sets disagree even in its sign, so the bands alone don't settle it.", "The highest power factor is sought among the dopings of 10¹⁷ to 10²¹ per cm³ that give the coefficient the carriers' own sign, and leave the Fermi level within 0.5 eV of the overlap. At 300, 600 and 900 K it is still rising at one of those limits. At 300, 600 and 900 K its coefficient is under 100 μV/K in size, so the carriers' own conduction of heat would leave a poor thermoelectric."]}, "run_times": {"this_property": ["r²SCAN+SOC single point with band energies, 4 runs (12 atoms, 270 k-points): from 20 s (bands at 46 k-points) to 38 s (bands at 158 k-points) on 16 vCPUs (AMD EPYC), summing to 2.2 min.", "r²SCAN+SOC single point with band energies, 5 runs (12 atoms, 270 k-points): from 84 s (bands at 204 k-points) to 1.8 min (bands at 203 k-points) on 16 vCPUs (Intel Xeon), summing to 7.6 min.", "BoltzTraP2, band interpolation and Boltzmann transport, 4 runs (12 atoms, 14 bands): from 43 s to 98 s (both of those: 1,692 irreducible k-points) on 4 vCPUs (AMD EPYC), summing to 4.6 min.", "BoltzTraP2, band interpolation and search for valleys (12 atoms, 14 bands, 679 irreducible k-points): 16 s on 4 vCPUs (Intel Xeon).", "Together these used 2.9 vCPU-hours."]}}